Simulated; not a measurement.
{"formula": "Mn3AgN", "space_group": "Pm-3m", "property": "surface energy and work function", "of": {"face": "(1 1 0)", "terminations": ["MnAgN, with 2 Mn at 1.42 Å beneath it as cut", "2 Mn, with MnAgN at 1.42 Å beneath it as cut"]}, "method": {"name": "r²SCAN on a slab", "program": "dft", "known_error": "In our r²SCAN tests on four faces of Fe and Ni, work functions were 0.25 to 1.0 eV too low, and Fe's mean surface energy matched measurement; other magnets' are untested."}, "notes": ["The slab was started in the crystal's magnetic order, and no other was tried at the face.", "The surface stress is rough: in our test on one face of a metal, it went from 0.8 to 1.9 N/m with the mesh and the thickness.", "The moments are sizes, for each element's outermost atoms, however deep those lie. Each is within a sphere whose radius is about 0.4 of its atom's shortest bond, so a change in that bond at the face changes the value by that alone.", "The cut breaks 26.2 Mn–Ag (2.85 Å), 26.2 Mn–Mn (2.85 Å) and 8.7 Mn–N (2.01 Å) bonds per nm², for the two new faces together.", "The slab's two sides differ, so its energy and stress are their means, and any pair of numbers is in the order of the terminations.", "The slab is bare and stoichiometric. A learned potential (PET-OMat) chose its cut and starting positions, from which r²SCAN relaxed it, with its middle held. A reconstruction may have been missed, and no other thickness was tried.", "The remaining notes are on the crystal's structure and ground state.", "r²SCAN can give a metal moments that are too large, or that the real one lacks, and can choose the wrong order.", "r²SCAN's large moments on Mn made several metals' volumes over 5% too large in our tests."], "values": {"mean_surface_energy_J_per_m2": 1.75, "work_function_eV": [3.74, 3.96], "mean_tensile_surface_stress_averaged_over_directions_N_per_m": 0.8, "outer_atoms_move_out_from_slab_middle_A": [{"Mn": 0.09, "N": -0.07, "Ag": -0.14}, {"Mn": -0.01}], "moment_within_spheres_of_topmost_atoms_μB": [{"Mn": 3.52}, {"Mn": 3.71}], "their_moment_within_spheres_in_the_crystal_μB": [{"Mn": 3.3}, {"Mn": 3.3}]}, "structure": {"cell": {"a": 4.024}, "sites": [["Mn", "3c", 0, 0.5, 0.5], ["Ag", "1a", 0, 0, 0], ["N", "1b", 0.5, 0.5, 0.5]], "relaxed_in": "r²SCAN", "starting_structure": "a measured one from the Crystallography Open Database", "slab": {"atoms": 20, "thickness_A": 11.4, "surface_cell": {"a": 4.02, "b": 5.69, "gamma": 90.0}}}, "ground_state": {"method": "r²SCAN", "program": "dft", "energy_above_hull_meV_per_atom": 0, "magnetic_order": "ferromagnetic"}, "notes_on_the_results": {"notes": ["Another cut of this face gives 1.76 J/m²."]}, "run_times": {"this_property": ["The learned potential PET-OMat, first guess at the structure, which DFT may not use (5 atoms): 6 s on 4 vCPUs (Intel Xeon).", "The learned potential PET-OMat, screening and relaxations of candidate slabs, 3 runs (at most 96 atoms): from 22 s (1 face) to 1.9 min (7 faces) on 16 vCPUs, summing to 2.7 min.", "r²SCAN relaxation in a fixed cell, 5 runs (spin-polarised, cell with vacuum): from 37 s (15 atoms, 81 k-points, 5 steps) to 2.6 min (40 atoms, 36 k-points, 5 steps) on 16 vCPUs (Intel Xeon), summing to 8.0 min.", "r²SCAN single point, 7 runs (spin-polarised): from 27 s (15 atoms, 196 k-points, cell with vacuum) to 3.6 min (50 atoms, 60 k-points, cell with vacuum) on 16 vCPUs, summing to 11 min.", "r²SCAN single point, 3 runs (5 atoms, spin-polarised): from 57 s (3,332 k-points) to 90 s (3,220 k-points) on 4 vCPUs (Intel Xeon), summing to 3.8 min.", "Together these used 6.1 vCPU-hours.", "These runs were for 5 cuts of its faces together."]}}